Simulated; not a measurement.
{"formula": "Rb2NaUTe4", "space_group": "P2/m", "property": "magnetic ground state among collinear orders", "method": {"name": "r²SCAN+rVV10", "program": "dft", "known_error": "On compounds of Ce, Yb and the actinides in our tests, it told rightly whether a magnet has a net moment or is an antiferromagnet in 29 of 41, and gave moments to 30 of 43 that have no magnetic order. Its competing phases and elements may have used any of our builds. Put on one zero, their energies agreed within 0.13 meV per atom in nine of ten, but about one magnetic run in fifty ended in another state."}, "notes": ["The moments are spins alone, and a site's is that within a sphere whose radius is about 0.4 of its atom's shortest bond.", "A label such as Te1 counts that element's sites, in the structure's order.", "The values with spin–orbit coupling rest on a further run, with no atom moved and the spins started along c. All the others leave it out. A small change in an actinide's spin doesn't show that the coupling matters little.", "A partly filled 5f shell has several states in r²SCAN, and a calculation can end in one that is up to 0.1 eV per atom above the lowest, with another gap and another ranking of the magnetic orders.", "The moments on uranium are the spins alone, without the orbital moment, which opposes the spin and is usually as large or larger. The real moments on uranium, and their order, may be quite different, or they may vanish.", "The fillings of the 5f orbitals in these states weren't compared, so some of the difference between them may not be a coupling of the spins."], "caution": "Some of these results are doubtful; see the notes after them.", "values": {"magnetic_order": "antiferromagnetic", "kind_of_order_is_decided_in_this_method": true, "net_moment_μB_per_formula_unit": 0.0, "site_moments_μB": {"U": [1.72, -1.72], "Te1": [0.11, -0.11]}, "with_spin_orbit": {"sizes_of_spin_moments_μB": {"U": 1.55}}, "without_it_on_the_same_k_points": {"sizes_of_spin_moments_μB": {"U": 1.72}}, "list_of_orders": [{"order": "the ground state's order (spins opposed in all of the U–U pairs at 4.62 Å, none at 7.89 Å and none at 8.68 Å)", "energy_meV_per_magnetic_atom": -21}, {"order": "spins opposed in all of the U–U pairs at 4.62 Å, none at 7.89 Å and all at 8.68 Å", "energy_meV_per_magnetic_atom": -20}, {"order": "spins opposed in all of the U–U pairs at 4.62 Å, all at 7.89 Å and none at 8.68 Å", "energy_meV_per_magnetic_atom": -16.6}, {"order": "spins opposed in all of the U–U pairs at 4.62 Å, all at 7.89 Å and all at 8.68 Å", "energy_meV_per_magnetic_atom": -15.1}, {"order": "parallel spins", "energy_meV_per_magnetic_atom": 0}]}, "structure": {"cell": {"a": 7.895, "b": 4.606, "c": 8.696, "beta": 107.33}, "sites": [["Rb", "1a", 0, 0, 0], ["Rb", "1e", 0.5, 0.5, 0], ["Na", "1f", 0, 0.5, 0.5], ["U", "1g", 0.5, 0, 0.5], ["Te", "2m", 0.2597, 0, 0.6998], ["Te", "2n", 0.2835, 0.5, 0.3031]], "relaxed_in": "r²SCAN+rVV10", "starting_structure": "a calculated one from the Alexandria database"}, "ground_state": {"method": "r²SCAN+rVV10", "program": "dft", "energy_above_hull_meV_per_atom": 49}, "notes_on_the_results": {"notes": ["By their coarse meshes of k-points, the list's energies can be several meV off.", "Spins are opposed in all of the U–U pairs at 4.61 Å. The spins form alternating (010) layers, 4.6 Å apart.", "This is the lowest state found from nine collinear starts. The list's distances and energies, per U, are from rougher runs with fewer k-points, on the structure relaxed from parallel spins. With the two compared states relaxed and with the full k-points, this state lies 21 meV per U below parallel spins. The list leaves out further states, from −6.2 up.", "In r²SCAN+rVV10, a gap as narrow as this crystal's is often half the real one, or less."]}}